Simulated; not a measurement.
{"formula": "TiO2", "space_group": "C2/m", "property": "point defect", "of": {"defect": "N on O's site", "site": ["O", "4i", 0.264, 0, 0.1531]}, "method": {"name": "HSE06 supercell at one k-point, with the atoms held where r²SCAN left them after a search in PBEsol, and corrected for its size", "program": "VASP 6.6.1, with our DFT code for the band gap and the permittivities, and pydefect 0.10.1 for the correction", "known_error": "Only two deep acceptors' levels were checked, which were 0.06 and 0.13 eV deeper than measured."}, "notes": ["Each charge's spin was chosen in PBEsol, at a k-point that splits degenerate levels, so a higher one may be the true one. Only the nearest neighbours are listed, so longer bonds may be left out.", "In such a compound of Ti, HSE06's gap may be too wide as well as too narrow, and the levels' depths err with it.", "The remaining notes are on the crystal's structure and ground state.", "In a wide-gap oxide of Ti, V, Nb, Ta, Mo or W, the gap in r²SCAN is typically 0 to 15% below the measured edge of absorption, by our tests."], "caution": "Some of these results are doubtful; see the notes after them.", "values": {"host_band_gap_eV": 4.38, "stable_charges": null, "transition_levels": [{"charges": "+3/+2", "above_valence_band_eV": 1.33, "below_conduction_band_eV": 3.05}, {"charges": "+2/-1", "above_valence_band_eV": null, "below_conduction_band_eV": null}]}, "structure": {"cell": {"a": 12.187, "b": 3.733, "c": 6.561, "beta": 107.01}, "sites": [["Ti", "4i", 0.1007, 0, 0.2097], ["Ti", "4i", 0.1944, 0, 0.7827], ["O", "4i", 0.0583, 0, 0.8705], ["O", "4i", 0.133, 0, 0.5036], ["O", "4i", 0.264, 0, 0.1531], ["O", "4i", 0.3615, 0, 0.7942]], "relaxed_in": "r²SCAN", "starting_structure": "a calculated one from the Materials Project"}, "ground_state": {"method": "r²SCAN", "program": "our DFT code", "energy_above_hull_meV_per_atom": 0, "magnetic_order": "none"}, "notes_on_the_results": {"notes": ["Charges from +3 to −1 were calculated, in a supercell of 96 atoms whose images lie 9.9 Å apart. There, at one mean-value k-point, away from Γ, VASP relaxed 18 defect structures with PBEsol, and then, with r²SCAN, the best at each charge that the defect held. A relaxation stops, often at its first step in the second functional, once it is predicted to gain under 4 meV more in the first or 8 meV in the second, and that gain is counted. One that runs out of steps may have up to 50 meV left. The size correction (after Kumagai and Oba) uses a static permittivity of 26 to 32 by axis. Of three sites it is on the one that is lowest at a charge of −1, by 0.23 and 0.49 eV in PBEsol. Its other charges were started only there, and on another site its levels may differ. Of the four sites that O has, only three were calculated.", "VASP then ran HSE06 on five of the defect's structures and on the perfect cell, with the atoms held. Those are the states that were stable in r²SCAN or might become so, and the hybrid hasn't tested any other charge. The valence-band top is the perfect cell's highest level, moved by r²SCAN's step from its k-point to the true top, and the gap of 4.4 eV is HSE06's by our DFT code.", "The study in r²SCAN has these doubts. The closed shell at a charge of +1 came out unstable beside a stable open one, from whose structure it wasn't started. So a lower form or spin of it may have been missed, and its energy and levels aren't settled. The hybrid ran only on its structures, so a level beside a charge of +1 isn't settled here either.", "As the Fermi level rises through the gap, the defect's charge seems to go from +3 to +2, then −1. (+3/+2) lies 1.33 eV above the valence-band top and 3.05 eV below the conduction-band bottom. (+2/−1) isn't settled, and came out 1.88 eV above the valence-band top and 2.50 eV below the conduction-band bottom. It takes more than one electron at once (negative U), and there the charge +1 lies 0.11 eV higher and 0 lies 0.32 eV higher.", "Counting from the valence-band top, the study from r²SCAN's energies, in the same gap, has (+3/+2) at 1.22 eV; (+2/−1) at 1.73 eV. Not all of that study's levels are settled.", "At a charge of −1, it has 4 Ti at 1.91 to 2.22 Å, where O had 4 Ti at 1.95 to 2.33 Å. At a charge of +2, with one unpaired electron and 57% of the atoms' spin on one N, it has 1 O at 1.35 Å and 1 Ti at 2.36 Å, where O had 4 Ti at 1.95 to 2.33 Å (of which 3 Ti are now 2.16 to 3.30 Å away), and lies 1.0 Å off the site, and one O atom has moved 0.8 Å towards the defect's site. At a charge of +3, with two unpaired electrons and 61% of the atoms' spin on one N, it has 1 O at 1.27 Å and 1 Ti at 2.41 Å, where O had 4 Ti at 1.95 to 2.33 Å (of which 3 Ti are now 2.34 to 3.52 Å away), and lies 1.2 Å off the site, and one O atom has moved 0.7 Å towards the defect's site.", "Another form of this crystal is 2 meV per atom lower, so this one may be unstable to a distortion that this supercell can't hold."]}, "run_times": {"this_property": ["Our DFT code, r²SCAN single point (12 atoms, 72 k-points): 7 s on 4 vCPUs (AMD EPYC).", "Our DFT code, HSE06 single point with band energies (12 atoms, 36 k-points, bands at 6 k-points): 52 s on 16 vCPUs (AMD EPYC).", "Our DFT code, r²SCAN single point with band energies (12 atoms, 135 k-points, bands at 4 k-points): 7 s on 4 vCPUs (AMD EPYC).", "Our DFT code, r²SCAN DFPT Γ-point phonons, permittivity and Born charges with their ground state (12 atoms, 72 k-points, further k-points of its own for the field's response): 17 s on 16 vCPUs (AMD EPYC).", "pydefect, finite-size charge corrections, 23 runs: 2 to 4 s each on 4 vCPUs, summing to 58 s.", "Its runs, timed or not, include those on the perfect crystal, and the semilocal search for the defect's structures."]}}